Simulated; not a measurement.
{"formula": "MgAg2Ge", "space_group": "P4/mmm", "property": "Bader charges", "method": {"name": "r²SCAN, with Bader's analysis of the density", "program": "our DFT code", "known_error": "In our tests on over 100 crystals, our DFT code's and VASP's mean charges of an element differed by 0.01 e in the median, and by about 0.3 e at most, in perchlorates, where our DFT code's match a calculation with all the electrons."}, "notes": ["A Bader charge is not an oxidation state: in a salt it's usually smaller, and in an alloy it also counts how the atoms share the space.", "Our own script averages the atoms' charges, and gives any maximum of the density on a bond between two like atoms of a non-metal or metalloid to those atoms.", "Electrons between the atoms, as in an electride, count as an atom's unless the density has a maximum there."], "structure": {"cell": {"a": 4.113, "c": 4.151}, "sites": [["Mg", "1a", 0, 0, 0], ["Ag", "2e", 0, 0.5, 0.5], ["Ge", "1c", 0.5, 0.5, 0]], "relaxed_in": "r²SCAN", "starting_structure": "a calculated one from the Alexandria database"}, "values": {"mean_charges_e": {"Mg": 1.6, "Ag": -0.45, "Ge": -0.7}, "mean_basin_volumes_Å3": {"Mg": 6.0, "Ag": 20.7, "Ge": 22.7}}, "ground_state": {"method": "r²SCAN", "program": "our DFT code", "energy_above_hull_meV_per_atom": 100, "magnetic_order": "none"}, "run_times": {"this_property": ["Our DFT code, r²SCAN single point with Bader charges (4 atoms, 2,816 k-points): 14 s on 4 vCPUs (AMD EPYC)."]}}